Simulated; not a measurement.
{"formula": "CaSc2S4", "space_group": "Pnma", "property": "point defect", "of": {"defect": "F on S's site", "site": ["S", "4c", 0.4668, 0.25, 0.285]}, "method": {"name": "HSE06 supercell at one k-point, with the atoms held where r²SCAN left them after a search in PBEsol, and corrected for its size", "program": "VASP 6.6.1, with our DFT code for the band gap and the permittivities, and pydefect 0.10.1 for the correction"}, "notes": ["Only the nearest neighbours are listed, so longer bonds may be left out.", "A shallow level's depth isn't the hybrid's own, since the model takes its mass and permittivity from the study in r²SCAN.", "The remaining notes are on the crystal's structure and ground state.", "The gap in r²SCAN is typically 20 to 30% too narrow, by our tests."], "caution": "Some of these results are doubtful; see the notes after them.", "structure": {"cell": {"a": 11.541, "b": 3.735, "c": 13.491}, "sites": [["Ca", "4c", 0.2399, 0.25, 0.1668], ["Sc", "4c", 0.0574, 0.25, 0.3879], ["Sc", "4c", 0.0857, 0.25, 0.9033], ["S", "4c", 0.0916, 0.25, 0.5748], ["S", "4c", 0.298, 0.25, 0.831], ["S", "4c", 0.3747, 0.25, 0.533], ["S", "4c", 0.4668, 0.25, 0.285]], "relaxed_in": "r²SCAN", "starting_structure": "a measured one from the Crystallography Open Database"}, "values": {"host_band_gap_eV": 2.27, "stable_charges": [1, 0], "transition_levels": [{"charges": "+1/0", "above_valence_band_eV": 2.24, "below_conduction_band_eV": 0.03, "kind": "shallow donor"}]}, "ground_state": {"method": "r²SCAN", "program": "our DFT code", "energy_above_hull_meV_per_atom": 0, "magnetic_order": "none"}, "notes_on_the_results": {"notes": ["Charges from +1 to −1 were calculated, in a supercell of 84 atoms whose images lie 11.2 Å apart. There, at one mean-value k-point, away from Γ, VASP relaxed twelve defect structures with PBEsol, and then, with r²SCAN, the best at each charge that the defect held. A relaxation stops, often at its first step in the second functional, once it is predicted to gain under 4 meV more in the first or 8 meV in the second, and that gain is counted. One that runs out of steps may have up to 50 meV left. The size correction (after Kumagai and Oba) uses a static permittivity of 17.9 to 20.0 by axis. Of three sites it is on the one that is lowest at a charge of +1, by 0.15 and 0.59 eV in PBEsol. Its other charges were started only there, and on another site its levels may differ. Of the four sites that S has, only three were calculated.", "VASP then ran HSE06 on two of the defect's structures and on the perfect cell, with the atoms held. Those are the states that were stable in r²SCAN or might become so, and the hybrid hasn't tested any other charge. The valence-band top is the perfect cell's highest level, moved by r²SCAN's step from its k-point to the true top, and the gap of 2.3 eV is HSE06's by our DFT code.", "As the Fermi level rises through the gap, the defect's charge goes from +1 to 0. (+1/0) is shallow: no deeper state of its electron was found, and a hydrogen-like model with a calculated band mass of 0.67 free-electron masses binds it by roughly 0.025 eV. No negative state was found to be stable in the gap.", "Counting from the valence-band top, the study from r²SCAN's energies, in the same gap, has (+1/0) shallow, about 0.025 eV from the conduction-band bottom by a hydrogen-like model.", "At a charge of +1, it has 2 Sc at 2.13 Å, where S had 3 Sc at 2.53 to 2.55 Å and 1 Ca at 3.07 Å (of which 1 Ca is now 3.39 Å away and 1 Sc is now 3.32 Å away), and lies 0.6 Å off the site.", "In HSE06 some of the charge is in a band at a charge of 0, so that state is left out.", "At a charge of −1 the extra electrons spread widely from each of the search's usual starting structures that settled in PBEsol, whose conduction band lies too low. So four distorted starting structures were relaxed again at a k-point where that band lies 0.36 eV higher. None gave a settled structure with those electrons localised in the gap. A DX centre isn't ruled out.", "These further numbers aren't settled. A state at a charge of 0 isn't counted, since some of the charge is in a band. If it is counted, then by HSE06's own states, at +1 and 0, (+1/0) lies 0.16 eV inside the conduction band. The energy of so spread an electron depends on the cell. At its one k-point, the perfect crystal's lowest empty level lies 0.30 eV above the conduction-band bottom, and the electron gains up to 0.08 eV by exchange with itself."], "on_the_method": {"known_error": "Twenty donors' levels were 0.13 eV from measured ones on average, but the eight deeper than 0.1 eV were 0.3 off and the worst 1.2."}}, "run_times": {"this_property": ["Our DFT code, r²SCAN single point (28 atoms, 20 k-points): 19 s on 4 vCPUs (Intel Xeon 6975P-C).", "Our DFT code, HSE06 single point with band energies (28 atoms, 24 k-points, bands at 2 k-points): 3.5 min on 32 vCPUs (AMD EPYC).", "Our DFT code, r²SCAN single point with band energies (28 atoms, 48 k-points, bands at 4 k-points): 11 s on 16 vCPUs (AMD EPYC).", "Our DFT code, r²SCAN DFPT Γ-point phonons, permittivity and Born charges with their ground state (28 atoms, 24 k-points, further k-points of its own for the field's response): 3.0 min on 16 vCPUs (AMD EPYC).", "pydefect, finite-size charge corrections, 12 runs: 2 to 3 s each on 4 vCPUs, summing to 26 s.", "Its runs, timed or not, include those on the perfect crystal, and the semilocal search for the defect's structures."]}}